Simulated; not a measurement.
{"formula": "HgNp2Br8", "space_group": "C2/m", "property": "band gap", "method": {"name": "HSE06, without phonons or spin–orbit coupling", "program": "dft", "known_error": "We have no test on such magnets, and in our tests on four magnetic dioxides of actinides HSE06 missed the measured gap by 0.3 eV on average."}, "notes": ["Whether the gap is direct is judged in the zone of the magnetic cell, which is twice as large as the crystal's primitive cell and folds its bands.", "Spin–orbit coupling, which is left out, splits a partly filled f shell, and may change this gap markedly.", "The remaining notes are on the crystal's structure and ground state.", "A partly filled 5f shell has several states in r²SCAN, and a calculation can end in one that is up to 0.1 eV per atom above the lowest, with another gap and another ranking of the magnetic orders.", "The ground state's moments on neptunium are the spins alone, without the orbital moments that spin–orbit coupling brings. The real moments on neptunium, and their order, may be quite different, or they may vanish.", "r²SCAN puts the filled 5f levels of neptunium too high and the empty ones too low, so the real gap may be much wider than r²SCAN's, as it was by 1.5 to 2 eV in our tests of three dioxides.", "r²SCAN+rVV10 can choose the wrong magnetic order, or give one to a crystal that really has none."], "caution": "Some of these results are doubtful; see the notes after them.", "values": {"band_gap_eV": 0.86, "gap_type": "direct", "least_direct_gap_eV": 0.86, "band_gap_with_spin_orbit_eV": null}, "structure": {"cell": {"a": 11.599, "b": 8.763, "c": 8.597, "beta": 120.23}, "sites": [["Hg", "2a", 0, 0, 0], ["Np", "4i", 0.189, 0, 0.4543], ["Br", "4i", 0.1191, 0, 0.7255], ["Br", "4i", 0.3244, 0, 0.2786], ["Br", "8j", 0.1034, 0.2994, 0.2956]], "relaxed_in": "r²SCAN+rVV10", "starting_structure": "a calculated one from the Alexandria database"}, "ground_state": {"method": "r²SCAN+rVV10", "program": "dft", "energy_above_hull_meV_per_atom": 168, "band_gap_eV": 0.39, "band_gap_with_spin_orbit_eV": 0.37, "magnetic_order": "antiferromagnetic"}, "notes_on_the_results": {"notes": ["HSE06's state is the lower of two that were found with the d or f orbitals filled differently, by 3 meV per atom.", "HSE06 with spin–orbit coupling isn't set up here for magnets. The change that the coupling makes in r²SCAN+rVV10 would leave a gap of 0.84 eV, but what it does to this partly filled shell there needn't hold in HSE06.", "The remaining notes are on the crystal's structure and ground state.", "The crystal's relaxation moved far from the starting structure.", "The crystal's strongest bonds, judged by their lengths, formed layers before its relaxation, and now form a three-dimensional network."]}, "run_times": {"this_property": ["HSE06 single point with band energies, 2 runs (22 atoms, 15 k-points, bands at 5 k-points, spin-polarised): 15 to 31 min each on 32 vCPUs (Intel Xeon).", "PBEsol+U single point, 2 runs (22 atoms, 4 k-points, spin-polarised): 26 to 88 s each on 4 vCPUs (Intel Xeon).", "PBEsol+U search for the lowest filling of the orbitals (22 atoms, 4 k-points, spin-polarised, light settings): 2.7 min on 4 vCPUs (Intel Xeon).", "Together these used 25 vCPU-hours."]}}